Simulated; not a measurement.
{"formula": "PaFeSi2", "space_group": "Pnma", "property": "Bader charges", "method": {"name": "r²SCAN, with Bader's analysis of the density", "program": "our DFT code", "known_error": "In our tests on over 100 crystals, our DFT code's and VASP's mean charges of an element differed by 0.01 e in the median, and by about 0.3 e at most, in perchlorates, where our DFT code's match a calculation with all the electrons."}, "notes": ["Sites are numbered by element in the order of the structure's list, and are given only where an element's atoms differ by 0.05 e or more.", "A Bader charge is not an oxidation state: in a salt it's usually smaller, and in an alloy it also counts how the atoms share the space.", "Our own script averages the atoms' charges, and gives any maximum of the density on a bond between two like atoms of a non-metal or metalloid to those atoms.", "Electrons between the atoms, as in an electride, count as an atom's unless the density has a maximum there.", "The values leave out spin–orbit coupling.", "The remaining notes are on the crystal's structure and ground state.", "Few compounds of Pa have been made, so a missing competing phase is likelier than usual.", "DFT can miss strong correlation in the 5f bands of protactinium, so the real states at the Fermi level may be quite different.", "r²SCAN can give a metal moments that are too large, or that the real one lacks, and can choose the wrong order."], "structure": {"cell": {"a": 6.469, "b": 4.002, "c": 9.942}, "sites": [["Pa", "4c", 0.1757, 0.25, 0.1214], ["Fe", "4c", 0.4987, 0.25, 0.8885], ["Si", "4c", 0.1507, 0.25, 0.8188], ["Si", "4c", 0.1875, 0.25, 0.4161]], "relaxed_in": "r²SCAN", "starting_structure": "a calculated one from the Alexandria database"}, "values": {"mean_charges_e": {"Pa": 1.58, "Fe": -0.47, "Si": -0.55}, "charges_of_unlike_sites_e": {"Si1": -0.59, "Si2": -0.52}, "mean_basin_volumes_Å3": {"Pa": 19.9, "Fe": 12.7, "Si": 15.8}}, "ground_state": {"method": "r²SCAN", "program": "our DFT code", "energy_above_hull_meV_per_atom": 0, "magnetic_order": "antiferromagnetic"}, "run_times": {"this_property": ["Our DFT code, r²SCAN single point with Bader charges (32 atoms, 192 k-points, spin-polarised): 4.0 min on 16 vCPUs (AMD EPYC)."]}}